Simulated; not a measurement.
{"material": "amorphous SiO₂/largely crystalline HfO₂ with an oxide layer of Hg, at 10.9×10¹⁴ cations/cm²", "family": "thinner and thicker dipole layers between amorphous silica and largely crystalline hafnia", "design": {"dopant": "Hg", "codopant": null, "share": 50, "cations": 12}, "added_cations_1e14_per_cm2": {"Hg": 10.88}, "method": "Learned potentials made this structure. NEP89 quenched the two films, and PET-MAD relaxed them, and then, with every mass set to 25 u, melted the middle of the stack at 5000 K, held it at 3200 K for 4.5 ps, cooled it to 1400 K in 9 ps and then to 100 K, and relaxed it. r²SCAN at 500 eV (PAW, Γ point, dipole correction) then relaxed it for up to 12 steps, towards 0.12 eV/Å. Atoms tagged 0 stayed where the potentials put them, and those tagged 2 moved as one body. The undoped stacks' and crystalline oxides' values were calculated beforehand in the DFT code, with the same PAW files. A threshold shift is the vacuum step of a blank, which is the same stack with a layer of HfO₂, less this stack's. The blank's layer has as many cations as this one. What HSE06 adds to the blank is taken from a blank with eight. No cell was tested for whether bonds still join the silica to the hafnia.", "check_against_measurements": "At this dose the method failed its check. With La, Al and Y, mean shifts from the blank were 0.37 V off, where predicting no shift gives 0.29, though the three came out in the measured order. From the stack with no layer, which wasn't the check's zero, they were 0.20 V off. The measured values were interpolated or scaled from other doses, and the other elements and quantities are unchecked at this one. No measured shift was compared for Hg.", "limits": "There is no silicon channel, gate metal or fixed charge, and the layer was put at the interface by hand. The potentials have no explicit long-range electrostatics. PET-MAD's energies favour large dipoles more than r²SCAN's do, so it probably exaggerates differences between layers. The slab's free faces can set its gap. The melt's height is fixed by an assumed volume for each oxide, which the added thickness mostly repeats.", "note": "This is one small glass. Its step scatters from glass to glass by 0.6 to 1.2 V, depending on the layer, so only the mean of many is a prediction. A state's shares are as the DFT code divides it among the atoms, and another division would give other shares.", "zero_of_the_shifts": "The blank only adds HfO₂ to HfO₂, which should shift nothing, yet its vacuum step lies 0.41 ± 0.05 V from that of the stack with no layer, for an unknown cause. So the zero of these shifts is unsure by about that much, and those from the blank were mostly more negative than the measured ones.", "r2SCAN": {"vacuum_step_hafnia_less_silica_eV": 0.969, "slab_gap_eV": 1.744, "highest_filled_state_shares": {"O": 0.79, "Si": 0.0, "Hf": 0.04, "Hg": 0.17}, "lowest_empty_state_shares": {"O": 0.54, "Si": 0.02, "Hf": 0.02, "Hg": 0.41}, "threshold_shift_V": -2.847, "largest_force_left_eV_per_angstrom": 0.065, "dopants": {"Hg": {"effective_coordination_number": 2.43, "oxygen_bond_angstrom": 2.073, "share_of_its_oxygens_on_Si": 0.29, "share_of_its_oxygens_on_Hf": 0.57}}, "Si_O_Si_bridges": 44, "oxygens_on_one_Si": 7, "O_O_bonds": 0}, "structure_from_the_learned_potentials": {"cell_angstrom": [10.5, 10.5, 30.0], "elements": "O O O O O O Si O O O O Si O Si O O O O O O Si Si O O O Si O O Si Si O O Si O O O Si Si O O O Si O Si O Si O O O O O Si Si Si O O Si Si O Si O Si O Si O O O Si O O O Si O O O Hf O O O Hf Hf Hf O O O Hf Hf O O O O O O O O O O O Hf O O Hf O Hf O Hf O O Hf Hf O O Hf O O Hf Hf Hf O O O O O Hf Hf Hf O O O O O O Hf O O O Hf Hf O O Hf Hf O O O O O Hg O O Hg Hg O Hg O O Hg Hg Hg O Hg Hg O Hg Hg O Hg O", "tags": "100011010110110101000100011010111101001101001011100110001101101100100010121122221211212212122221111112212112212121122112222121111212211211122212111111111111111111111111", "positions_angstrom": [[0.068, 5.396, 12.857], [0.661, 9.747, 8.096], [6.392, 0.08, 5.831], [7.056, 6.276, 7.72], [9.239, 0.871, 11.468], [6.545, 4.608, 9.654], [3.548, 4.322, 8.342], [0.992, 1.263, 12.758], [1.014, 5.761, 5.473], [1.697, 9.323, 10.689], [6.506, 3.741, 14.049], [2.032, 4.522, 5.772], [5.516, 6.492, 11.236], [6.452, 9.445, 9.824], [0.21, 8.219, 5.978], [8.486, 2.177, 9.381], [8.786, 9.761, 6.82], [3.927, 5.242, 9.614], [6.623, 9.384, 8.245], [3.448, 2.837, 8.99], [7.683, 5.137, 8.651], [4.808, 7.923, 11.597], [4.848, 4.446, 7.373], [6.923, 8.059, 5.895], [3.56, 4.6, 5.12], [10.429, 6.334, 9.449], [5.124, 3.942, 11.733], [0.083, 6.417, 7.884], [1.544, 10.304, 9.412], [8.781, 2.547, 7.845], [5.607, 8.564, 12.855], [2.351, 4.291, 12.253], [2.006, 8.702, 12.177], [3.236, 7.663, 11.882], [0.452, 0.403, 5.717], [10.5, 3.238, 11.325], [10.4, 6.648, 6.274], [6.131, 1.59, 6.398], [0.894, 5.403, 10.278], [8.728, 7.111, 12.349], [1.228, 3.154, 5.323], [0.886, 4.544, 11.731], [7.602, 1.926, 6.957], [0.953, 1.858, 6.284], [10.124, 7.769, 10.144], [5.069, 4.354, 5.766], [8.749, 5.913, 9.758], [5.013, 8.941, 10.335], [6.821, 0.395, 10.388], [2.431, 1.623, 6.893], [10.278, 2.245, 7.338], [0.197, 1.62, 11.425], [7.934, 1.502, 10.76], [3.51, 1.493, 8.085], [5.62, 2.829, 5.446], [5.017, 1.381, 7.552], [8.679, 7.417, 10.803], [6.031, 2.998, 12.726], [8.871, 6.285, 5.788], [5.239, 5.049, 10.575], [0.872, 1.157, 9.996], [7.275, 6.494, 6.129], [7.275, 2.532, 11.792], [10.086, 6.876, 13.317], [2.263, 4.556, 7.384], [8.531, 4.134, 7.713], [7.522, 8.356, 10.368], [10.399, 9.663, 6.65], [6.222, 5.468, 5.374], [3.064, 0.186, 8.895], [0.686, 7.961, 12.774], [7.186, 9.444, 6.71], [9.892, 8.731, 18.378], [4.056, 10.155, 24.868], [9.524, 1.097, 18.973], [0.61, 5.307, 19.593], [9.292, 2.508, 22.866], [7.552, 7.715, 24.822], [7.558, 10.158, 24.871], [5.803, 3.756, 24.45], [5.819, 2.355, 20.616], [7.554, 1.098, 23.345], [7.427, 4.866, 17.63], [2.36, 9.264, 18.78], [4.053, 2.462, 24.818], [0.587, 10.345, 18.861], [4.058, 6.342, 23.344], [9.305, 10.478, 23.057], [4.204, 8.934, 20.692], [4.052, 4.906, 24.876], [5.048, 1.705, 13.082], [2.298, 2.502, 22.865], [0.558, 4.902, 24.88], [9.3, 7.756, 22.865], [5.807, 10.479, 23.053], [7.537, 2.954, 19.548], [2.01, 1.579, 18.684], [7.603, 6.444, 21.209], [2.412, 2.269, 20.626], [5.749, 6.661, 19.113], [0.816, 4.308, 17.78], [5.807, 9.007, 24.443], [5.801, 2.506, 22.862], [4.0, 5.149, 19.638], [7.553, 4.907, 24.88], [9.303, 7.907, 20.538], [2.174, 4.232, 20.428], [0.548, 2.46, 24.821], [9.302, 3.757, 24.455], [5.895, 7.881, 20.792], [5.806, 5.226, 23.06], [4.066, 1.335, 21.269], [7.555, 6.346, 23.35], [5.791, 4.424, 20.455], [7.559, 8.866, 20.333], [2.309, 9.004, 24.443], [0.559, 6.34, 23.348], [7.652, 4.997, 19.596], [9.56, 7.004, 14.808], [2.314, 7.751, 22.858], [7.547, 2.464, 24.823], [4.062, 7.713, 24.816], [9.306, 5.23, 23.068], [2.362, 8.014, 20.632], [4.055, 1.093, 23.343], [6.448, 4.056, 16.059], [0.533, 6.623, 21.217], [4.35, 9.757, 16.268], [0.607, 1.423, 21.123], [0.563, 7.71, 24.815], [7.49, 1.277, 21.322], [2.306, 5.224, 23.058], [9.306, 9.009, 24.448], [3.602, 4.847, 17.686], [9.597, 4.086, 20.294], [0.556, 10.151, 24.874], [9.168, 2.143, 20.628], [3.227, 2.969, 17.426], [2.273, 6.561, 19.258], [2.303, 10.476, 23.054], [0.554, 1.092, 23.348], [2.304, 3.756, 24.45], [9.315, 6.363, 19.178], [5.808, 7.755, 22.858], [7.061, 9.011, 16.027], [5.755, 5.911, 15.767], [5.067, 2.751, 16.632], [5.84, 7.184, 14.283], [0.521, 9.161, 20.6], [8.063, 2.526, 16.167], [1.267, 10.385, 14.809], [7.136, 1.364, 17.648], [5.874, 0.792, 19.143], [10.344, 7.382, 16.796], [2.411, 2.857, 15.523], [4.028, 6.485, 21.232], [2.085, 4.867, 15.347], [2.884, 2.348, 13.045], [4.138, 10.309, 18.74], [1.727, 6.855, 15.528], [9.753, 3.3, 17.029], [4.883, 0.34, 14.644], [2.557, 9.69, 13.353], [6.463, 7.747, 17.509], [3.167, 8.171, 15.948], [0.237, 0.179, 16.546], [8.844, 9.892, 16.269], [4.088, 2.987, 19.396]]}, "structure_after_r2SCAN": {"cell_angstrom": [10.5, 10.5, 30.0], "elements": "O O O O O O Si O O O O Si O Si O O O O O O Si Si O O O Si O O Si Si O O Si O O O Si Si O O O Si O Si O Si O O O O O Si Si Si O O Si Si O Si O Si O Si O O O Si O O O Si O O O Hf O O O Hf Hf Hf O O O Hf Hf O O O O O O O O O O O Hf O O Hf O Hf O Hf O O Hf Hf O O Hf O O Hf Hf Hf O O O O O Hf Hf Hf O O O O O O Hf O O O Hf Hf O O Hf Hf O O O O O Hg O O Hg Hg O Hg O O Hg Hg Hg O Hg Hg O Hg Hg O Hg O", "tags": "100011010110110101000100011010111101001101001011100110001101101100100010121122221211212212122221111112212112212121122112222121111212211211122212111111111111111111111111", "positions_angstrom": [[0.187, 5.371, 12.671], [0.661, 9.747, 8.096], [6.392, 0.08, 5.831], [7.056, 6.276, 7.72], [9.272, 0.785, 11.464], [6.542, 4.559, 9.605], [3.548, 4.322, 8.342], [1.069, 1.199, 12.716], [1.014, 5.761, 5.473], [1.734, 9.22, 10.61], [6.723, 3.8, 13.852], [2.032, 4.522, 5.772], [5.595, 6.435, 11.197], [6.49, 9.39, 9.826], [0.21, 8.219, 5.978], [8.535, 2.084, 9.348], [8.786, 9.761, 6.82], [3.942, 5.25, 9.6], [6.623, 9.384, 8.245], [3.448, 2.837, 8.99], [7.683, 5.137, 8.651], [4.85, 7.852, 11.538], [4.848, 4.446, 7.373], [6.923, 8.059, 5.895], [3.56, 4.6, 5.12], [10.45, 6.259, 9.438], [5.148, 3.877, 11.677], [0.083, 6.417, 7.884], [1.56, 10.268, 9.4], [8.781, 2.547, 7.845], [5.667, 8.542, 12.744], [2.426, 4.126, 12.02], [2.09, 8.619, 12.092], [3.282, 7.538, 11.781], [0.452, 0.403, 5.717], [10.482, 3.156, 11.296], [10.4, 6.648, 6.274], [6.131, 1.59, 6.398], [0.925, 5.244, 10.124], [8.797, 7.089, 12.361], [1.228, 3.154, 5.323], [0.948, 4.427, 11.599], [7.602, 1.926, 6.957], [0.953, 1.858, 6.284], [10.197, 7.673, 10.18], [5.069, 4.354, 5.766], [8.76, 5.879, 9.758], [5.042, 8.854, 10.261], [6.854, 0.328, 10.412], [2.431, 1.623, 6.893], [10.278, 2.245, 7.338], [0.226, 1.551, 11.424], [7.99, 1.428, 10.731], [3.51, 1.493, 8.085], [5.62, 2.829, 5.446], [5.017, 1.381, 7.552], [8.731, 7.376, 10.816], [6.135, 2.979, 12.636], [8.871, 6.285, 5.788], [5.255, 5.004, 10.548], [0.88, 1.102, 9.986], [7.275, 6.494, 6.129], [7.348, 2.539, 11.664], [10.201, 6.793, 13.257], [2.263, 4.556, 7.384], [8.531, 4.134, 7.713], [7.597, 8.314, 10.326], [10.399, 9.663, 6.65], [6.222, 5.468, 5.374], [3.064, 0.186, 8.895], [0.774, 7.938, 12.77], [7.186, 9.444, 6.71], [10.339, 8.709, 18.257], [4.565, 9.991, 24.495], [9.985, 1.043, 18.607], [1.126, 5.186, 19.22], [9.801, 2.345, 22.493], [8.061, 7.551, 24.449], [8.067, 9.994, 24.498], [6.312, 3.592, 24.077], [6.316, 2.242, 20.276], [8.064, 0.934, 22.972], [7.871, 4.787, 17.293], [2.791, 9.165, 18.468], [4.562, 2.298, 24.444], [1.075, 10.312, 18.78], [4.567, 6.179, 22.971], [9.814, 10.315, 22.684], [4.699, 8.801, 20.33], [4.561, 4.742, 24.503], [5.202, 1.684, 13.051], [2.807, 2.338, 22.492], [1.067, 4.738, 24.507], [9.809, 7.592, 22.492], [6.316, 10.316, 22.68], [8.028, 2.859, 19.202], [2.512, 1.449, 18.388], [8.13, 6.305, 20.824], [2.928, 2.181, 20.308], [6.232, 6.584, 18.749], [1.361, 3.997, 17.483], [6.316, 8.844, 24.07], [6.31, 2.342, 22.489], [4.506, 5.052, 19.269], [8.062, 4.743, 24.507], [9.807, 7.795, 20.228], [2.665, 4.133, 20.078], [1.057, 2.296, 24.448], [9.811, 3.593, 24.082], [6.39, 7.771, 20.447], [6.316, 5.063, 22.687], [4.573, 1.208, 20.894], [8.064, 6.182, 22.977], [6.286, 4.317, 20.076], [8.06, 8.757, 20.077], [2.818, 8.841, 24.07], [1.068, 6.176, 22.975], [8.153, 4.888, 19.245], [9.701, 6.722, 14.75], [2.823, 7.588, 22.485], [8.056, 2.3, 24.45], [4.571, 7.549, 24.443], [9.815, 5.066, 22.695], [2.867, 7.871, 20.297], [4.564, 0.93, 22.97], [6.718, 4.017, 15.856], [1.026, 6.452, 20.836], [4.844, 9.436, 16.041], [1.114, 1.22, 20.682], [1.072, 7.547, 24.442], [7.985, 1.159, 20.944], [2.816, 5.06, 22.685], [9.815, 8.845, 24.075], [4.114, 4.748, 17.314], [10.098, 3.995, 19.925], [1.065, 9.988, 24.5], [9.645, 2.058, 20.265], [3.561, 2.885, 17.135], [2.772, 6.448, 18.876], [2.812, 10.312, 22.681], [1.063, 0.928, 22.974], [2.813, 3.592, 24.077], [9.837, 6.257, 18.753], [6.317, 7.591, 22.485], [7.546, 9.066, 15.778], [6.059, 5.886, 15.608], [5.378, 2.583, 16.282], [6.035, 7.172, 14.157], [1.05, 9.016, 20.419], [8.427, 2.517, 15.822], [1.647, 10.293, 14.712], [7.505, 1.351, 17.278], [6.338, 0.697, 18.788], [10.324, 7.298, 16.658], [2.742, 2.885, 15.216], [4.518, 6.349, 20.865], [2.344, 4.895, 15.181], [3.001, 2.258, 12.974], [4.579, 10.23, 18.422], [1.88, 6.836, 15.408], [10.187, 3.15, 16.691], [5.172, 0.254, 14.547], [2.762, 9.651, 13.142], [6.906, 7.779, 17.219], [3.399, 8.04, 15.868], [0.688, 0.24, 16.399], [9.315, 9.953, 16.094], [4.551, 2.901, 19.053]]}, "run_times": ["melt and quench of 2 cells with the learned potential PET-MAD, 64 runs (168 atoms): 2,185 to 7,542 s each on 4 vCPUs (AMD EPYC, Intel Xeon).", "r²SCAN relaxation, 117 runs (168 atoms): 182 to 1,627 s each on 16 vCPUs (AMD EPYC, Intel Xeon).", "HSE06 single point, 3 runs (168 atoms): 560 to 1,955 s each on 16 vCPUs (AMD EPYC, Intel Xeon)."]}